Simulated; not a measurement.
{"formula": "GaAl2Sb3", "space_group": "Cc", "property": "point defect", "of": {"defect": "Sb vacancy", "site": ["Sb", "4a", 0.1244, 0.0826, 0.3736]}, "method": {"name": "DD-RSH-CAM supercell at one k-point, with the atoms held where r²SCAN+rVV10 left them after a search in PBEsol, and corrected for its size", "program": "Our DFT code for the hybrid's energies, with VASP 6.6.1 for the search and the defect's orbitals, our DFT code for the band gap and the permittivities, and pydefect 0.10.1 for the correction", "known_error": "Seven anion vacancies' levels were 0.2 eV from measured ones on average. Those checks against measurement, and any on this hybrid's levels in the notes, took its energies from VASP, and weren't repeated with our DFT code's, which are used here."}, "notes": ["Charges from +3 to −3 were calculated, in a supercell of 48 atoms whose images lie 11.5 Å apart. There, at one mean-value k-point, away from Γ, VASP relaxed 24 defect structures with PBEsol, and then, with r²SCAN+rVV10, the best at each charge that the defect held. A relaxation stops, often at its first step in the second functional, once it is predicted to gain under 4 meV more in the first or 8 meV in the second, and that gain is counted. One that runs out of steps may have up to 50 meV left. The size correction (after Kumagai and Oba) uses a static permittivity of 12.7 to 12.8 by axis. Of three sites it is on the one that is lowest at a charge of +3, by 0.15 and 0.16 eV in PBEsol. Its other charges were started only there, and on another site its levels may differ.", "The remaining notes are on the crystal's structure and ground state.", "The gap in r²SCAN+rVV10 is typically 20 to 30% too narrow, by our tests.", "With spin–orbit coupling a gap in r²SCAN+rVV10 is usually too narrow, so it needn't be nearer the real one than the gap without."], "caution": "Some of these results are doubtful; see the notes after them.", "structure": {"cell": {"a": 7.518, "b": 13.024, "c": 7.519, "beta": 109.38}, "sites": [["Ga", "4a", 0, 0.0828, 0], ["Al", "4a", -0.0003, 0.2496, 0.5], ["Al", "4a", 0.0005, 0.4165, 1.0003], ["Sb", "4a", 0.1244, 0.0826, 0.3736], ["Sb", "4a", 0.1244, 0.2489, 0.8752], ["Sb", "4a", 0.1266, 0.4166, 0.3756]], "relaxed_in": "r²SCAN+rVV10", "starting_structure": "a calculated one from the Alexandria database"}, "values": {"host_band_gap_eV": 1.64, "stable_charges": [1, -1, -3], "further_charges_may_be_stable": true, "transition_levels": [{"charges": "+1/-1", "above_valence_band_eV": 0.46, "below_conduction_band_eV": 1.18}, {"charges": "-1/-3", "above_valence_band_eV": 1.01, "below_conduction_band_eV": 0.62}]}, "ground_state": {"method": "r²SCAN+rVV10", "program": "our DFT code", "energy_above_hull_meV_per_atom": 3, "magnetic_order": "none"}, "notes_on_the_results": {"notes": ["VASP then ran DD-RSH-CAM on seven of the defect's structures and on the perfect cell, with the atoms held. Those are the states that were stable in r²SCAN or might become so, and the hybrid hasn't tested any other charge. The valence-band top is the perfect cell's highest level, moved by r²SCAN's step from its k-point to the true top, and the gap of 1.6 eV is DD-RSH-CAM's by our DFT code. These values leave out spin–orbit coupling, which narrows the ground state's gap by 0.21 eV. DD-RSH-CAM's share of exact exchange falls from 100% at short range to 9% at long range, which is the inverse of the crystal's electronic permittivity, and is half way between at 0.4 Å. Our DFT code then ran each of VASP's DD-RSH-CAM supercells again, with its own PAW files, starting from VASP's spins, and sought no other spin. The hybrid's energies and forces, the potentials for its size corrections and the perfect cell's levels are all our DFT code's. VASP's runs give only the shapes and heights of the defect's orbitals, which decide whether a state counts, and the atoms' shares of the spin.", "As the Fermi level rises through the gap, the defect's charge goes from +1 to −1, then −3. (+1/−1) lies 0.46 eV above the valence-band top and 1.18 eV below the conduction-band bottom. It takes more than one electron at once, but there the charge 0 lies 0.04 eV higher, so near that a negative U isn't shown. (−1/−3) lies 1.01 eV above the valence-band top and 0.62 eV below the conduction-band bottom. It takes more than one electron at once, but there the charge −2 lies 0.04 eV higher, so near that a negative U isn't shown.", "Counting from the valence-band top, the study from r²SCAN+rVV10's energies, in HSE06's gap of 1.6 eV, has (+1/−1) at 0.38 eV; (−1/−3) at 0.92 eV. That puts (+1/−1) 1.21 eV and (−1/−3) 0.67 eV below HSE06's conduction-band bottom.", "At a charge of +1, its 2 nearest Ga (at first 2.65 Å away) move by 0.2 to 0.5 Å outwards, and its 2 nearest Al (at first 2.67 Å away) move about 0.6 Å inwards. At a charge of −1, one Al atom nearby moves 1.1 Å towards the site, and then has 1 Ga at 2.78 Å, 1 Al at 2.80 Å and 3 Sb at 2.87 to 3.01 Å, while one other Al atom moves 0.6 Å towards the site. At a charge of −3, one Al atom nearby moves 2.1 Å, into the empty site, and then has 2 Ga at 2.55 Å and 1 Al at 2.61 Å.", "At a charge of −3 it has in effect become Al on Sb's site beside a vacancy of Al. No barrier to that change was calculated, so a plain vacancy may persist, with other levels. Only the nearest neighbours are listed, so longer bonds may be left out."]}, "run_times": {"this_property": ["Our DFT code, r²SCAN DFPT permittivity and Born charges with their ground state (12 atoms, 4×4×4 k-mesh, 6×6×6 k-mesh for the density and further k-points of its own for the field's response): 4.2 min on 16 vCPUs (AMD EPYC).", "Our DFT code, RPA@r²SCAN dielectric matrix at one q-point with its ground state (12 atoms, 1 k-point, 1,449 empty bands, 150 eV screening cutoff): 29 s on 16 vCPUs (AMD EPYC).", "Our DFT code, DD-RSH-CAM single point (12 atoms, 36 k-points): 2.4 min on 16 vCPUs (AMD EPYC).", "Our DFT code, DD-RSH-CAM's screened stand-in single point with band energies (12 atoms, 36 k-points, bands at 3 k-points): 3.2 min on 16 vCPUs (AMD EPYC).", "Our DFT code, r²SCAN single point, 2 runs (12 atoms): 10 s (3×3×3 k-mesh) and 43 s (5×5×5 k-mesh) on 4 vCPUs.", "Our DFT code, r²SCAN single point with band energies (12 atoms, 3×3×3 k-mesh, bands at 76 k-points): 12 s on 16 vCPUs (Intel Xeon).", "Our DFT code, r²SCAN single point with band energies, 4 runs (12 atoms): from 11 s (3×3×3 k-mesh, bands at 9 k-points) to 20 s (4×4×4 k-mesh, bands at 4 k-points) on 4 vCPUs (AMD EPYC), summing to 67 s.", "Our DFT code, HSE06 single point with band energies (12 atoms, 36 k-points, bands at 2 k-points): 2.2 min on 16 vCPUs (AMD EPYC).", "Our DFT code, r²SCAN DFPT Γ-point phonons, permittivity and Born charges with their ground state (12 atoms, 4×4×4 k-mesh, 6×6×6 k-mesh for the density and further k-points of its own for the field's response): 4.3 min on 16 vCPUs (AMD EPYC).", "pydefect, finite-size charge corrections, 39 runs: 2 to 4 s each on 4 vCPUs, summing to 93 s.", "Our DFT code, DD-RSH-CAM single point of a supercell, 8 runs (1 k-point): from 2.4 min (47 atoms) to 6.2 min (47 atoms, spin-polarised) on 4 vCPUs (Intel Xeon), summing to 33 min.", "Its runs, timed or not, include those on the perfect crystal, and the semilocal search for the defect's structures."]}}